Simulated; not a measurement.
{"formula": "ScTiP2", "space_group": "R-3m", "property": "Bader charges", "method": {"name": "r²SCAN, with Bader's analysis of the density", "program": "our DFT code", "known_error": "In our tests on over 100 crystals, our DFT code's and VASP's mean charges of an element differed by 0.01 e in the median, and by about 0.3 e at most, in perchlorates, where our DFT code's match a calculation with all the electrons."}, "notes": ["A Bader charge is not an oxidation state: in a salt it's usually smaller, and in an alloy it also counts how the atoms share the space.", "Our own script averages the atoms' charges, and gives any maximum of the density on a bond between two like atoms of a non-metal or metalloid to those atoms.", "Electrons between the atoms, as in an electride, count as an atom's unless the density has a maximum there."], "structure": {"cell": {"a": 3.622, "c": 17.912}, "sites": [["Sc", "3a", 0, 0, 0], ["Ti", "3b", 0, 0, 0.5], ["P", "6c", 0, 0, 0.2452]], "relaxed_in": "r²SCAN", "starting_structure": "a calculated one from the Alexandria database"}, "values": {"mean_charges_e": {"Sc": 1.65, "Ti": 1.58, "P": -1.62}, "mean_basin_volumes_Å3": {"Sc": 10.3, "Ti": 9.8, "P": 23.9}}, "ground_state": {"method": "r²SCAN", "program": "our DFT code", "energy_above_hull_meV_per_atom": 52, "magnetic_order": "none"}, "run_times": {"this_property": ["Our DFT code, r²SCAN single point with Bader charges (4 atoms, 4,000 k-points): 18 s on 4 vCPUs (AMD EPYC)."]}}